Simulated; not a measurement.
{"formula": "CaY3Mn4O12", "space_group": "Pm", "property": "Bader charges", "method": {"name": "r²SCAN+U (U = 1.7 eV on Mn), with Bader's analysis of the density", "program": "our DFT code", "known_error": "In our tests on over 100 crystals, our DFT code's and VASP's mean charges of an element differed by 0.01 e in the median, and by about 0.3 e at most, in perchlorates, where our DFT code's match a calculation with all the electrons."}, "notes": ["Sites are numbered by element in the order of the structure's list, and are given only where an element's atoms differ by 0.05 e or more.", "A Bader charge is not an oxidation state: in a salt it's usually smaller, and in an alloy it also counts how the atoms share the space.", "Our own script averages the atoms' charges, and gives any maximum of the density on a bond between two like atoms of a non-metal or metalloid to those atoms.", "Electrons between the atoms, as in an electride, count as an atom's unless the density has a maximum there.", "The remaining notes are on the crystal's structure and ground state.", "r²SCAN+U can choose the wrong magnetic order, or give one to a crystal that really has none."], "caution": "The crystal's structure or ground state is in some doubt; see the notes after the results.", "values": {"mean_charges_e": {"Ca": 1.6, "Y": 2.24, "Mn": 1.85, "O": -1.31}, "charges_of_unlike_sites_e": {"Mn1": 1.81, "Mn2": 1.89, "O1": -1.3, "O2": -1.28, "O3": -1.29, "O4": -1.32, "O5": -1.3, "O6": -1.32, "O7": -1.33, "O8": -1.32}, "mean_basin_volumes_Å3": {"Ca": 11.2, "Y": 12.0, "Mn": 7.3, "O": 12.1}}, "structure": {"cell": {"a": 5.276, "b": 7.477, "c": 5.611, "beta": 90.96}, "sites": [["Ca", "1a", 0.0016, 0, 0.0038], ["Y", "1a", 0.4719, 0, 0.5115], ["Y", "1b", 0.504, 0.5, 0.3708], ["Y", "1b", 0.9689, 0.5, 0.869], ["Mn", "2c", 0.4842, 0.2482, 0.9425], ["Mn", "2c", 0.9897, 0.2487, 0.4385], ["O", "1a", 0.577, 0, 0.9079], ["O", "1a", 0.8847, 0, 0.4125], ["O", "1b", 0.0901, 0.5, 0.4721], ["O", "1b", 0.3835, 0.5, 0.9726], ["O", "2c", 0.1892, 0.204, 0.7393], ["O", "2c", 0.289, 0.2043, 0.2601], ["O", "2c", 0.6969, 0.3028, 0.6297], ["O", "2c", 0.7862, 0.3066, 0.1388]], "relaxed_in": "r²SCAN+U (U = 1.7 eV on Mn)", "starting_structure": "a guess, made by putting other elements into another crystal's structure, and relaxing or resizing it with learned potentials"}, "ground_state": {"method": "r²SCAN+U", "program": "our DFT code", "energy_above_hull_meV_per_atom": 2, "magnetic_order": "ferromagnetic", "kind_of_order_is_decided_in_this_method": false}, "notes_on_the_results": {"notes": ["The remaining notes are on the crystal's structure and ground state.", "The ground state's Fermi level lies about 1.4 eV above a gap of about 0.5 eV, with 3 electrons between them for every 20 atoms.", "The crystal comes out as a metal with its U, which suits insulators: a U favours moments, and an order of charges or orbitals that would open a gap can be missed."]}, "run_times": {"this_property": ["Our DFT code, r²SCAN+U single point with Bader charges (20 atoms, 400 k-points, spin-polarised): 2.3 min on 16 vCPUs (AMD EPYC)."]}}